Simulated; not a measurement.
{"formula": "La2Zn4Ga3Al", "space_group": "P-4m2", "property": "electric field gradients and quadrupole couplings", "method": {"name": "r²SCAN", "program": "dft", "known_error": "In our tests on 74 crystals, 83 quadrupole couplings of various elements lay typically 10% from the measured ones, and within 25% four times in five, though small ones can be far off."}, "notes": ["The gradients are for atoms at rest. Vzz is the tensor's principal value of largest size. A coupling is the size of eQVzz/h, for the isotope's tabulated quadrupole moment Q (Stone, IAEA, INDC(NDS)-0833, 2021). A site's number counts its element's sites in the structure's order."], "structure": {"cell": {"a": 4.273, "c": 10.69}, "sites": [["La", "2g", 0, 0.5, 0.2459], ["Zn", "1a", 0, 0, 0], ["Zn", "1b", 0.5, 0.5, 0], ["Zn", "2g", 0, 0.5, 0.6361], ["Ga", "1c", 0.5, 0.5, 0.5], ["Ga", "2g", 0, 0.5, 0.8685], ["Al", "1d", 0, 0, 0.5]], "relaxed_in": "r²SCAN", "starting_structure": "a calculated one from the Alexandria database"}, "values": {"sites": {"La": {"Vzz_1e21_V_per_m2": 6.17, "asymmetry": 0.26, "isotope": "139La", "quadrupole_coupling_size_MHz": 30.7, "highest_NQR_line_MHz": 6.54}, "Zn1": {"Vzz_1e21_V_per_m2": -3.32, "asymmetry": 0.0, "isotope": "67Zn", "quadrupole_coupling_size_MHz": 9.79, "highest_NQR_line_MHz": 2.94}, "Zn2": {"Vzz_1e21_V_per_m2": -3.12, "asymmetry": 0.0, "isotope": "67Zn", "quadrupole_coupling_size_MHz": 9.21, "highest_NQR_line_MHz": 2.76}, "Zn3": {"Vzz_1e21_V_per_m2": -0.77, "asymmetry": 0.78, "isotope": "67Zn", "quadrupole_coupling_size_MHz": 2.26, "highest_NQR_line_MHz": 0.619}, "Ga1": {"Vzz_1e21_V_per_m2": -6.1, "asymmetry": 0.0, "isotope": "69Ga", "quadrupole_coupling_size_MHz": 25.2, "highest_NQR_line_MHz": 12.6}, "Ga2": {"Vzz_1e21_V_per_m2": 1.15, "asymmetry": 0.08, "isotope": "69Ga", "quadrupole_coupling_size_MHz": 4.74, "highest_NQR_line_MHz": 2.37}, "Al": {"Vzz_1e21_V_per_m2": -2.7, "asymmetry": 0.0, "Vzz_axis": "along c", "isotope": "27Al", "quadrupole_coupling_size_MHz": 9.58, "highest_NQR_line_MHz": 2.87}}}, "ground_state": {"method": "r²SCAN", "program": "dft", "energy_above_hull_meV_per_atom": 9, "magnetic_order": "none"}, "notes_on_the_results": {"notes": ["By Löwdin's projections, Al's p orbital along the axis of Vzz holds 1.03 electrons, and the two across it 0.76 each on average. These counts move charge from anions to cations, so they compare only between sites with like neighbours, and to about 0.03 electron. In our tests such counts followed large changes of a gradient, but not always those of about 10%.", "At La, Zn1, Zn2, Zn3, Ga1 and Ga2, a coarser mesh of k-points may change the gradient by up to a quarter, or by 0.04 × 10²¹ V/m² where it is small."]}, "run_times": {"this_property": ["r²SCAN single point with electric field gradients (10 atoms, 1,960 k-points): 25 s on 16 vCPUs (AMD EPYC).", "r²SCAN single point with electric field gradients (10 atoms, 968 k-points): 56 s on 4 vCPUs (AMD EPYC).", "r²SCAN single point (10 atoms, 432 k-points): 39 s on 4 vCPUs (AMD EPYC).", "Together these used 13 vCPU-minutes."]}}